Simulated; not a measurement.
{"material": "RhAs on 4H-SiC(0001)", "family": "contacts to silicon carbide", "design": {"semiconductor": "4H-SiC", "face": "(0001)", "contact": "RhAs"}, "name": "RhAs on 4H-SiC(0001)", "semiconductor": "4H-SiC", "semiconductor_face": "(0001)", "contact": "RhAs", "contact_structure": "relaxed from COD 9017395", "contact_space_group": "Pnma", "spin": "none, so any magnetic order is left out", "terminating_element": null, "segregated_element": null, "method": "Periodic cells of alternating semiconductor and contact, each with two interfaces and its own orientation of the contact, which takes the strain. The learned potential PET-MAD chose each cell's endings and arrangement. Our DFT code then relaxed all but the semiconductor's middle in r²SCAN (PAW, 480 eV). A barrier joins r²SCAN's Fermi level to the bulk's HSE06 band edges through the electrostatic potential in that middle, with spin–orbit coupling in the valence edge. It is the named face's, and the interface energy is the mean of that face's and the opposite one's. The interface energy is against the bulk semiconductor and the strained contact, whose strain energy is the learned potential's, at the chemical potentials given, which are in the middle of any range that is left free, and against the pure element for any added atoms. That with no reservoir has each cell at the potentials that favour it least, of those that the two crystals allow. A relaxation has settled once its forces are under 0.12 eV/Å and the next step promises under 0.03 eV, or once they are under 0.35 eV/Å and two steps have gained under 0.03 eV.", "check_against_measurements": {"summary": "This method failed its comparison with measurements on such contacts. Against 8 published barriers of cleanly laid or reacted contacts on bare 6H-SiC, it was 0.39 eV off (root mean square), and 0.18 eV too high on average. Seven more, on oxygen-covered 3C-SiC, were 0.71 eV too low. Over all 15, the difference between two contacts was 0.51 eV off, which is worse than the 0.41 eV of predicting none, and had the right sign in only 12 of 23 pairs that differ by 0.2 eV or more. Most compounds, and interface energies, are unchecked. The calculated gaps are 0.11 to 0.14 eV under the measured ones in Hara's thesis (Kyoto University). So these values are this method's, and aren't known to be a real contact's.", "properties": {}}, "notes": ["on this polar face the barrier is rough, as the potential's slope in the semiconductor's middle is followed in a straight line to the face", "arsenic's chemical potential is against its layers as r²SCAN relaxed them, which lie much further apart than in grey arsenic", "every interface is clean and at 0 K; the search lets the outer 3 to 4 Å of each crystal mix, which for a reactive metal can take up most or all of the contact, as that may be only 11 Å thick", "the search is short and can miss the lowest arrangement, and the barriers have no image lowering or band bending", "the k-mesh is shifted to leave out the zone's centre, so states at a band's very edge aren't sampled; a negative barrier means that the Fermi level lies in the band, and its size is rough", "VASP supplied the band edges' small steps from the k-mesh to the true extrema, and the spin–orbit shift", "the search could add or remove outer atoms, so the element that meets the contact needn't be the one that usually ends this face"], "electron_barrier_eV": 1.28, "hole_barrier_eV": 1.86, "hse06_band_gap_eV": 3.14, "interface_energy_J_per_m2": 0.97, "interface_energy_with_no_reservoir_J_per_m2": 1.54, "values_are": "means over the cells", "cells_without_a_result": 0, "barrier_standard_error_eV": 0.19, "barrier_standard_error_is": "from the 0.27 eV by which such a contact's cells usually scatter", "chemical_potentials_against_the_elements_eV": {"Si": -0.36, "C": -0.36, "Rh": -0.52, "As": -0.52}, "cells": [{"contact_face": "(010)", "contact_strains_percent": [1.0, -6.1], "area_angstrom2": 32.8, "formula": "C36As14Rh17Si40", "electron_barrier_eV": 1.45, "hole_barrier_eV": 1.69, "interface_energy_J_per_m2": 0.72, "rough_electron_barrier_at_the_opposite_face_eV": 0.77, "k_mesh": [6, 4, 1], "largest_force_eV_per_angstrom": 0.18, "relaxation_settled": true, "thickest_mixed_layer_angstrom": 0.0, "contact_atoms": 31, "contact_atoms_over_3.6_angstrom_from_the_semiconductors": 23, "structure_from_the_learned_potential": {"lattice_angstrom": [[0.0, 5.327, 0.0], [-6.152, 0.0, 0.0], [-1.942, -2.295, 39.544]], "species": ["Rh", "As", "As", "Rh", "Rh", "Rh", "Rh", "Si", "Si", "Si", "Si", "C", "C", "C", "C", "Si", "Si", "Si", "Si", "C", "C", "C", "C", "Si", "Si", "Si", "Si", "C", "C", "C", "C", "Si", "Si", "Si", "Si", "C", "C", "C", "C", "Si", "Si", "Si", "Si", "C", "C", "C", "C", "Si", "Si", "Si", "Si", "C", "C", "C", "C", "Si", "Si", "Si", "Si", "C", "C", "C", "C", "Si", "Si", "Si", "Si", "C", "C", "C", "C", "Si", "Si", "Si", "Si", "C", "C", "C", "C", "Si", "Si", "Si", "Si", "As", "As", "Rh", "Rh", "Rh", "Rh", "As", "As", "Rh", "As", "As", "Rh", "As", "As", "Rh", "Rh", "Rh", "As", "As", "Rh", "As", "As", "Rh", "Rh"], "cartesian_positions_angstrom": [[-3.223, 0.815, -16.007], [-5.431, 1.933, -15.818], [-1.558, 4.394, -15.788], [-3.026, 3.577, -13.709], [-0.048, 3.518, -13.718], [-1.524, 0.817, -13.672], [-4.674, 0.959, -13.644], [-1.553, 2.618, -12.274], [-3.113, 0.014, -12.267], [-4.598, 2.724, -12.254], [-6.132, 5.288, -12.24], [-1.54, 2.659, -10.403], [-3.077, 5.322, -10.393], [-4.614, 2.669, -10.387], [-6.153, 5.318, -10.379], [-6.151, 1.773, -9.765], [-3.078, 1.773, -9.762], [-1.541, 4.434, -9.76], [-4.612, 4.438, -9.746], [-6.153, 1.774, -7.884], [-3.076, 1.774, -7.882], [-1.54, 4.435, -7.881], [-4.613, 4.438, -7.872], [-1.538, 0.885, -7.24], [-6.152, 3.549, -7.238], [-4.614, 0.888, -7.237], [-3.075, 3.549, -7.236], [-6.152, 3.551, -5.352], [-1.538, 0.887, -5.354], [-3.075, 3.55, -5.351], [-4.614, 0.888, -5.352], [-4.614, 4.439, -4.721], [-6.152, 1.775, -4.721], [-1.538, 4.438, -4.721], [-3.075, 1.775, -4.72], [-4.614, 4.44, -2.836], [-6.152, 1.776, -2.836], [-1.538, 4.44, -2.836], [-3.076, 1.776, -2.836], [-3.076, 5.327, -2.205], [-4.614, 2.664, -2.205], [0.0, 0.0, -2.205], [-1.538, 2.664, -2.205], [-3.076, 5.327, -0.312], [-4.614, 2.664, -0.312], [0.0, 0.0, -0.312], [-1.538, 2.664, -0.312], [-4.614, 4.44, 0.312], [-6.152, 1.776, 0.312], [-1.538, 4.44, 0.312], [-3.076, 1.776, 0.312], [-4.614, 4.44, 2.199], [-6.152, 1.776, 2.199], [-1.538, 4.44, 2.199], [-3.076, 1.776, 2.199], [-6.152, 3.552, 2.83], [-1.538, 0.888, 2.83], [-3.076, 3.552, 2.83], [-4.614, 0.888, 2.83], [-6.153, 3.555, 4.727], [-1.537, 0.887, 4.728], [-3.076, 3.551, 4.728], [-4.611, 0.891, 4.727], [-4.613, 4.442, 5.343], [-6.151, 1.778, 5.343], [-1.541, 4.439, 5.352], [-3.072, 1.775, 5.352], [-4.616, 4.444, 7.231], [-6.148, 1.78, 7.231], [-1.545, 4.44, 7.254], [-3.067, 1.776, 7.254], [-6.148, 0.008, 7.858], [-4.616, 2.671, 7.858], [-1.521, 2.661, 7.877], [-3.092, 5.325, 7.877], [-0.007, 5.332, 9.735], [-4.608, 2.668, 9.734], [-1.501, 2.663, 9.812], [-3.114, 5.327, 9.811], [-1.542, 4.466, 10.329], [-3.072, 1.802, 10.329], [-4.668, 4.418, 10.481], [-6.096, 1.754, 10.482], [-1.182, 4.844, 12.649], [-3.426, 2.181, 12.65], [-5.685, 1.291, 12.797], [-5.075, 3.954, 12.796], [-2.037, 1.115, 14.442], [-2.573, 3.777, 14.455], [-0.265, 2.78, 14.54], [-4.346, 0.11, 14.542], [-5.737, 1.152, 16.33], [-1.338, 4.841, 16.355], [-3.28, 2.183, 16.346], [-5.031, 3.816, 16.36], [-4.408, 0.127, 18.234], [-0.228, 2.766, 18.222], [-1.993, 1.141, 18.2], [-2.635, 3.807, 18.237], [-5.723, 1.154, 20.15], [-1.353, 4.837, 20.117], [-3.312, 2.201, 20.073], [-5.079, 3.819, 20.048], [-4.424, 0.17, 22.032], [-0.287, 2.78, 21.877], [-1.993, 1.132, 21.92], [-2.682, 3.8, 22.007]]}, "structure_relaxed_in_r2scan": {"lattice_angstrom": [[0.0, 5.327, 0.0], [-6.152, 0.0, 0.0], [-1.854, -2.201, 39.586]], "species": ["Rh", "As", "As", "Rh", "Rh", "Rh", "Rh", "Si", "Si", "Si", "Si", "C", "C", "C", "C", "Si", "Si", "Si", "Si", "C", "C", "C", "C", "Si", "Si", "Si", "Si", "C", "C", "C", "C", "Si", "Si", "Si", "Si", "C", "C", "C", "C", "Si", "Si", "Si", "Si", "C", "C", "C", "C", "Si", "Si", "Si", "Si", "C", "C", "C", "C", "Si", "Si", "Si", "Si", "C", "C", "C", "C", "Si", "Si", "Si", "Si", "C", "C", "C", "C", "Si", "Si", "Si", "Si", "C", "C", "C", "C", "Si", "Si", "Si", "Si", "As", "As", "Rh", "Rh", "Rh", "Rh", "As", "As", "Rh", "As", "As", "Rh", "As", "As", "Rh", "Rh", "Rh", "As", "As", "Rh", "As", "As", "Rh", "Rh"], "cartesian_positions_angstrom": [[-3.281, 0.756, -16.02], [-5.539, 1.866, -15.802], [-1.582, 4.407, -15.722], [-3.0, 3.613, -13.716], [-0.059, 3.493, -13.758], [-1.556, 0.818, -13.698], [-4.686, 0.954, -13.666], [-1.552, 2.617, -12.283], [-3.135, 0.018, -12.262], [-4.588, 2.741, -12.28], [-6.152, 5.285, -12.27], [-1.534, 2.663, -10.405], [-3.078, 5.333, -10.39], [-4.608, 2.681, -10.398], [-6.152, 5.324, -10.394], [-6.144, 1.777, -9.779], [-3.077, 1.782, -9.771], [-1.54, 4.44, -9.774], [-4.613, 4.445, -9.757], [-6.154, 1.784, -7.888], [-3.07, 1.779, -7.886], [-1.54, 4.433, -7.887], [-4.613, 4.448, -7.877], [-1.535, 0.883, -7.25], [-6.15, 3.555, -7.242], [-4.614, 0.897, -7.248], [-3.078, 3.552, -7.242], [-6.149, 3.553, -5.351], [-1.534, 0.886, -5.358], [-3.076, 3.548, -5.352], [-4.613, 0.892, -5.357], [-4.611, 4.444, -4.721], [-6.151, 1.778, -4.721], [-1.539, 4.439, -4.721], [-3.072, 1.773, -4.721], [-4.614, 4.44, -2.836], [-6.152, 1.776, -2.836], [-1.538, 4.44, -2.836], [-3.076, 1.776, -2.836], [-3.076, 5.327, -2.205], [-4.614, 2.664, -2.205], [0.0, 0.0, -2.205], [-1.538, 2.664, -2.205], [-3.076, 5.327, -0.312], [-4.614, 2.664, -0.312], [0.0, 0.0, -0.312], [-1.538, 2.664, -0.312], [-4.614, 4.44, 0.312], [-6.152, 1.776, 0.312], [-1.538, 4.44, 0.312], [-3.076, 1.776, 0.312], [-4.614, 4.44, 2.199], [-6.152, 1.776, 2.199], [-1.538, 4.44, 2.199], [-3.076, 1.776, 2.199], [-6.152, 3.552, 2.83], [-1.538, 0.888, 2.83], [-3.076, 3.552, 2.83], [-4.614, 0.888, 2.83], [-6.156, 3.554, 4.724], [-1.536, 0.879, 4.724], [-3.079, 3.541, 4.723], [-4.617, 0.887, 4.725], [-4.613, 4.438, 5.346], [-6.156, 1.778, 5.347], [-1.547, 4.432, 5.357], [-3.072, 1.767, 5.354], [-4.622, 4.437, 7.227], [-6.15, 1.776, 7.228], [-1.545, 4.44, 7.251], [-3.073, 1.77, 7.248], [-6.149, 0.005, 7.867], [-4.619, 2.666, 7.866], [-1.526, 2.659, 7.877], [-3.097, 5.32, 7.882], [-0.009, 5.322, 9.737], [-4.624, 2.671, 9.737], [-1.509, 2.65, 9.804], [-3.106, 5.326, 9.808], [-1.543, 4.452, 10.322], [-3.088, 1.801, 10.321], [-4.664, 4.418, 10.493], [-6.105, 1.745, 10.493], [-1.18, 4.837, 12.638], [-3.445, 2.174, 12.645], [-5.699, 1.27, 12.821], [-5.08, 3.934, 12.815], [-2.036, 1.14, 14.448], [-2.589, 3.805, 14.44], [-0.272, 2.816, 14.553], [-4.353, 0.147, 14.559], [-5.727, 1.223, 16.404], [-1.335, 4.884, 16.366], [-3.295, 2.24, 16.35], [-5.056, 3.888, 16.424], [-4.41, 0.176, 18.275], [-0.224, 2.81, 18.273], [-2.03, 1.208, 18.2], [-2.612, 3.873, 18.269], [-5.677, 1.232, 20.156], [-1.337, 4.925, 20.151], [-3.3, 2.254, 20.121], [-5.089, 3.89, 20.098], [-4.42, 0.263, 22.123], [-0.286, 2.844, 21.935], [-1.98, 1.194, 21.973], [-2.682, 3.869, 22.003]]}}, {"contact_face": "(100)", "contact_strains_percent": [1.0, -1.7], "area_angstrom2": 65.5, "formula": "C64As30Rh31Si72", "electron_barrier_eV": 1.11, "hole_barrier_eV": 2.03, "interface_energy_J_per_m2": 1.22, "rough_electron_barrier_at_the_opposite_face_eV": 1.4, "k_mesh": [4, 4, 1], "largest_force_eV_per_angstrom": 0.057, "relaxation_settled": true, "thickest_mixed_layer_angstrom": 0.0, "contact_atoms": 61, "contact_atoms_over_3.6_angstrom_from_the_semiconductors": 42, "structure_from_the_learned_potential": {"lattice_angstrom": [[6.152, 0.0, 0.0], [0.0, 10.655, 0.0], [0.841, -0.893, 36.95]], "species": ["Rh", "Rh", "Rh", "Rh", "Rh", "Rh", "As", "As", "As", "As", "As", "As", "Rh", "Rh", "Rh", "Rh", "Rh", "Rh", "Rh", "Si", "Si", "Si", "Si", "Si", "Si", "Si", "Si", "C", "C", "C", "C", "C", "C", "C", "C", "Si", "Si", "Si", "Si", "Si", "Si", "Si", "Si", "C", "C", "C", "C", "C", "C", "C", "C", "Si", "Si", "Si", "Si", "Si", "Si", "Si", "Si", "C", "C", "C", "C", "C", "C", "C", "C", "Si", "Si", "Si", "Si", "Si", "Si", "Si", "Si", "C", "C", "C", "C", "C", "C", "C", "C", "Si", "Si", "Si", "Si", "Si", "Si", "Si", "Si", "C", "C", "C", "C", "C", "C", "C", "C", "Si", "Si", "Si", "Si", "Si", "Si", "Si", "Si", "C", "C", "C", "C", "C", "C", "C", "C", "Si", "Si", "Si", "Si", "Si", "Si", "Si", "Si", "C", "C", "C", "C", "C", "C", "C", "C", "Si", "Si", "Si", "Si", "Si", "Si", "Si", "Si", "C", "C", "C", "C", "C", "C", "C", "C", "Si", "Si", "Si", "Si", "Si", "Si", "Si", "Si", "As", "As", "As", "As", "As", "As", "Rh", "Rh", "Rh", "Rh", "Rh", "Rh", "As", "As", "As", "As", "As", "As", "Rh", "Rh", "Rh", "Rh", "Rh", "Rh", "As", "As", "As", "As", "As", "As", "Rh", "Rh", "Rh", "Rh", "Rh", "Rh", "As", "As", "As", "As", "As", "As"], "cartesian_positions_angstrom": [[2.028, 4.432, -14.309], [2.006, 7.859, -14.185], [5.703, 6.118, -14.215], [2.012, 1.032, -14.201], [5.706, 2.77, -14.204], [5.719, 9.77, -14.204], [4.411, 0.932, -13.17], [4.409, 7.958, -13.166], [4.33, 4.444, -13.102], [1.463, 9.772, -12.74], [1.171, 6.256, -12.421], [1.19, 2.647, -12.424], [2.557, 4.467, -11.414], [2.889, 0.507, -11.291], [2.897, 8.384, -11.282], [4.697, 6.204, -11.246], [4.685, 2.691, -11.232], [0.002, 0.444, -11.167], [0.017, 8.44, -11.152], [4.483, 9.772, -10.009], [1.518, 9.784, -9.834], [2.837, 6.637, -9.782], [2.831, 2.229, -9.778], [5.023, 4.444, -9.732], [0.234, 2.147, -9.646], [0.241, 6.726, -9.64], [1.297, 4.43, -9.519], [4.575, 9.765, -8.039], [1.525, 9.773, -7.953], [3.068, 1.842, -7.915], [3.068, 7.023, -7.9], [4.648, 4.436, -7.854], [-0.003, 1.801, -7.832], [0.004, 7.074, -7.821], [1.557, 4.441, -7.696], [3.067, 8.848, -7.35], [4.593, 0.89, -7.336], [6.121, 8.885, -7.333], [1.548, 0.901, -7.274], [4.614, 6.201, -7.224], [3.109, 3.568, -7.194], [1.544, 6.216, -7.15], [0.005, 3.55, -7.144], [3.074, 8.871, -5.415], [-0.012, 8.89, -5.405], [4.606, 0.88, -5.403], [3.093, 3.552, -5.317], [1.545, 0.885, -5.374], [-0.002, 3.549, -5.289], [4.611, 6.213, -5.337], [1.54, 6.224, -5.293], [4.605, 9.767, -4.752], [1.536, 9.762, -4.752], [-0.004, 1.76, -4.729], [4.617, 4.443, -4.695], [3.082, 1.768, -4.728], [1.546, 4.438, -4.699], [-0.006, 7.118, -4.722], [3.079, 7.112, -4.716], [4.614, 9.767, -2.836], [1.538, 9.767, -2.836], [0.0, 1.776, -2.836], [4.614, 4.44, -2.836], [3.076, 1.776, -2.836], [1.538, 4.44, -2.836], [0.0, 7.103, -2.836], [3.076, 7.103, -2.836], [0.0, 0.0, -2.205], [3.076, 0.0, -2.205], [1.538, 2.664, -2.205], [0.0, 5.327, -2.205], [4.614, 2.664, -2.205], [3.076, 5.327, -2.205], [1.538, 7.991, -2.205], [4.614, 7.991, -2.205], [0.0, 0.0, -0.312], [3.076, 0.0, -0.312], [1.538, 2.664, -0.312], [0.0, 5.327, -0.312], [4.614, 2.664, -0.312], [3.076, 5.327, -0.312], [1.538, 7.991, -0.312], [4.614, 7.991, -0.312], [4.614, 9.767, 0.312], [1.538, 9.767, 0.312], [0.0, 1.776, 0.312], [4.614, 4.44, 0.312], [3.076, 1.776, 0.312], [1.538, 4.44, 0.312], [0.0, 7.103, 0.312], [3.076, 7.103, 0.312], [4.614, 9.767, 2.199], [1.538, 9.767, 2.199], [0.0, 1.776, 2.199], [4.614, 4.44, 2.199], [3.076, 1.776, 2.199], [1.538, 4.44, 2.199], [0.0, 7.103, 2.199], [3.076, 7.103, 2.199], [3.076, 8.879, 2.83], [0.0, 8.879, 2.83], [4.614, 0.888, 2.83], [3.076, 3.552, 2.83], [1.538, 0.888, 2.83], [0.0, 3.552, 2.83], [4.614, 6.215, 2.83], [1.538, 6.215, 2.83], [3.078, 8.88, 4.729], [-0.0, 8.88, 4.731], [4.614, 0.891, 4.73], [3.077, 3.554, 4.732], [1.538, 0.886, 4.728], [0.002, 3.554, 4.731], [4.613, 6.216, 4.733], [1.537, 6.218, 4.732], [4.614, 9.77, 5.346], [1.54, 9.763, 5.344], [0.003, 1.777, 5.342], [4.616, 4.441, 5.349], [3.073, 1.776, 5.342], [1.54, 4.443, 5.348], [-0.001, 7.105, 5.349], [3.074, 7.105, 5.348], [0.007, 1.78, 7.237], [3.067, 1.778, 7.238], [1.544, 9.756, 7.243], [3.072, 7.105, 7.247], [1.544, 4.449, 7.251], [4.615, 9.775, 7.248], [6.145, 7.106, 7.252], [4.619, 4.438, 7.254], [3.069, 10.661, 7.852], [4.612, 2.649, 7.851], [0.017, 10.66, 7.848], [0.007, 5.332, 7.865], [4.602, 7.994, 7.866], [3.082, 5.337, 7.873], [1.537, 2.675, 7.87], [1.535, 7.982, 7.881], [4.608, 2.628, 9.746], [0.035, 0.005, 9.745], [4.584, 8.005, 9.772], [3.062, 0.011, 9.776], [3.097, 5.345, 9.788], [1.534, 2.688, 9.783], [0.009, 5.334, 9.794], [1.524, 7.967, 9.8], [4.628, 9.792, 10.302], [4.623, 4.407, 10.318], [6.108, 7.116, 10.409], [3.056, 1.788, 10.411], [1.546, 9.744, 10.397], [1.566, 4.464, 10.412], [0.01, 1.773, 10.435], [3.07, 7.111, 10.515], [4.934, 10.434, 12.537], [5.004, 3.781, 12.555], [5.378, 7.087, 12.722], [2.454, 1.778, 12.798], [1.871, 9.216, 12.763], [1.876, 5.026, 12.77], [6.185, 1.756, 12.736], [3.011, 7.122, 12.852], [5.946, 9.02, 14.129], [5.972, 5.211, 14.161], [3.332, 3.609, 14.221], [3.306, 10.604, 14.23], [1.275, 7.113, 15.201], [1.089, 3.5, 15.396], [1.075, 0.054, 15.399], [4.19, 5.347, 15.902], [4.192, 8.869, 15.903], [4.241, 1.779, 15.79], [2.917, 7.111, 17.021], [2.858, 10.673, 17.034], [2.863, 3.542, 17.024], [0.448, 5.434, 16.974], [0.448, 8.788, 16.962], [0.385, 1.781, 16.992], [5.206, 7.116, 18.169], [5.22, 10.62, 18.111], [5.234, 3.593, 18.09], [2.148, 5.345, 18.727], [2.138, 8.882, 18.74], [2.156, 1.774, 18.736], [3.49, 7.12, 19.902], [3.506, 10.654, 19.869], [3.525, 3.564, 19.814], [5.947, 5.332, 19.838], [5.94, 8.905, 19.846], [5.97, 1.77, 19.855], [1.131, 7.093, 20.996], [1.139, 10.676, 20.994], [1.134, 3.55, 20.945], [4.214, 5.288, 21.561], [4.197, 8.887, 21.574], [4.219, 1.813, 21.545]]}, "structure_relaxed_in_r2scan": {"lattice_angstrom": [[6.152, 0.0, 0.0], [0.0, 10.655, 0.0], [0.775, -0.877, 36.998]], "species": ["Rh", "Rh", "Rh", "Rh", "Rh", "Rh", "As", "As", "As", "As", "As", "As", "Rh", "Rh", "Rh", "Rh", "Rh", "Rh", "Rh", "Si", "Si", "Si", "Si", "Si", "Si", "Si", "Si", "C", "C", "C", "C", "C", "C", "C", "C", "Si", "Si", "Si", "Si", "Si", "Si", "Si", "Si", "C", "C", "C", "C", "C", "C", "C", "C", "Si", "Si", "Si", "Si", "Si", "Si", "Si", "Si", "C", "C", "C", "C", "C", "C", "C", "C", "Si", "Si", "Si", "Si", "Si", "Si", "Si", "Si", "C", "C", "C", "C", "C", "C", "C", "C", "Si", "Si", "Si", "Si", "Si", "Si", "Si", "Si", "C", "C", "C", "C", "C", "C", "C", "C", "Si", "Si", "Si", "Si", "Si", "Si", "Si", "Si", "C", "C", "C", "C", "C", "C", "C", "C", "Si", "Si", "Si", "Si", "Si", "Si", "Si", "Si", "C", "C", "C", "C", "C", "C", "C", "C", "Si", "Si", "Si", "Si", "Si", "Si", "Si", "Si", "C", "C", "C", "C", "C", "C", "C", "C", "Si", "Si", "Si", "Si", "Si", "Si", "Si", "Si", "As", "As", "As", "As", "As", "As", "Rh", "Rh", "Rh", "Rh", "Rh", "Rh", "As", "As", "As", "As", "As", "As", "Rh", "Rh", "Rh", "Rh", "Rh", "Rh", "As", "As", "As", "As", "As", "As", "Rh", "Rh", "Rh", "Rh", "Rh", "Rh", "As", "As", "As", "As", "As", "As"], "cartesian_positions_angstrom": [[2.053, 4.41, -14.367], [2.012, 7.826, -14.217], [5.74, 6.081, -14.281], [2.009, 1.074, -14.213], [5.726, 2.804, -14.307], [5.775, 9.77, -14.166], [4.449, 0.959, -13.168], [4.457, 7.925, -13.149], [4.33, 4.441, -13.111], [1.542, 9.77, -12.736], [1.143, 6.235, -12.451], [1.129, 2.667, -12.471], [2.533, 4.438, -11.446], [2.938, 0.496, -11.284], [2.926, 8.382, -11.272], [4.674, 6.18, -11.199], [4.674, 2.7, -11.211], [0.03, 0.445, -11.2], [0.035, 8.438, -11.189], [4.51, 9.765, -10.018], [1.533, 9.78, -9.85], [2.827, 6.657, -9.764], [2.802, 2.227, -9.788], [5.026, 4.433, -9.71], [0.236, 2.116, -9.655], [0.221, 6.778, -9.639], [1.31, 4.467, -9.553], [4.58, 9.77, -8.044], [1.533, 9.778, -7.958], [3.062, 1.849, -7.916], [3.065, 7.033, -7.89], [4.651, 4.44, -7.84], [0.0, 1.804, -7.832], [0.003, 7.087, -7.814], [1.552, 4.446, -7.713], [3.072, 8.857, -7.35], [4.591, 0.893, -7.343], [6.126, 8.896, -7.333], [1.548, 0.902, -7.275], [4.613, 6.208, -7.223], [3.106, 3.57, -7.197], [1.542, 6.218, -7.151], [0.007, 3.552, -7.144], [3.074, 8.869, -5.408], [-0.009, 8.89, -5.399], [4.606, 0.878, -5.401], [3.091, 3.55, -5.317], [1.544, 0.884, -5.37], [-0.0, 3.547, -5.288], [4.613, 6.211, -5.332], [1.538, 6.22, -5.291], [4.605, 9.766, -4.756], [1.538, 9.762, -4.754], [-0.006, 1.759, -4.733], [4.615, 4.442, -4.7], [3.083, 1.767, -4.732], [1.546, 4.438, -4.702], [-0.006, 7.118, -4.725], [3.08, 7.111, -4.721], [4.614, 9.767, -2.836], [1.538, 9.767, -2.836], [0.0, 1.776, -2.836], [4.614, 4.44, -2.836], [3.076, 1.776, -2.836], [1.538, 4.44, -2.836], [0.0, 7.103, -2.836], [3.076, 7.103, -2.836], [0.0, 0.0, -2.205], [3.076, 0.0, -2.205], [1.538, 2.664, -2.205], [0.0, 5.327, -2.205], [4.614, 2.664, -2.205], [3.076, 5.327, -2.205], [1.538, 7.991, -2.205], [4.614, 7.991, -2.205], [0.0, 0.0, -0.312], [3.076, 0.0, -0.312], [1.538, 2.664, -0.312], [0.0, 5.327, -0.312], [4.614, 2.664, -0.312], [3.076, 5.327, -0.312], [1.538, 7.991, -0.312], [4.614, 7.991, -0.312], [4.614, 9.767, 0.312], [1.538, 9.767, 0.312], [0.0, 1.776, 0.312], [4.614, 4.44, 0.312], [3.076, 1.776, 0.312], [1.538, 4.44, 0.312], [0.0, 7.103, 0.312], [3.076, 7.103, 0.312], [4.614, 9.767, 2.199], [1.538, 9.767, 2.199], [0.0, 1.776, 2.199], [4.614, 4.44, 2.199], [3.076, 1.776, 2.199], [1.538, 4.44, 2.199], [0.0, 7.103, 2.199], [3.076, 7.103, 2.199], [3.076, 8.879, 2.83], [0.0, 8.879, 2.83], [4.614, 0.888, 2.83], [3.076, 3.552, 2.83], [1.538, 0.888, 2.83], [0.0, 3.552, 2.83], [4.614, 6.215, 2.83], [1.538, 6.215, 2.83], [3.077, 8.874, 4.723], [-0.003, 8.875, 4.727], [4.615, 0.888, 4.723], [3.078, 3.552, 4.728], [1.54, 0.883, 4.721], [0.002, 3.553, 4.727], [4.61, 6.213, 4.729], [1.536, 6.216, 4.729], [4.61, 9.766, 5.346], [1.54, 9.759, 5.343], [0.006, 1.777, 5.343], [4.616, 4.441, 5.358], [3.076, 1.775, 5.345], [1.541, 4.444, 5.356], [-0.004, 7.101, 5.356], [3.073, 7.102, 5.357], [0.012, 1.779, 7.227], [3.075, 1.778, 7.231], [1.539, 9.753, 7.231], [3.069, 7.103, 7.253], [1.548, 4.455, 7.251], [4.605, 9.771, 7.236], [6.139, 7.103, 7.252], [4.621, 4.442, 7.254], [3.062, 10.661, 7.858], [4.621, 2.655, 7.856], [0.008, 10.654, 7.839], [0.007, 5.331, 7.891], [4.599, 7.998, 7.881], [3.091, 5.336, 7.903], [1.546, 2.681, 7.868], [1.527, 7.979, 7.892], [4.634, 2.633, 9.737], [0.009, -0.002, 9.713], [4.575, 8.012, 9.782], [3.048, 0.014, 9.77], [3.117, 5.343, 9.819], [1.558, 2.698, 9.763], [0.015, 5.334, 9.812], [1.507, 7.974, 9.802], [4.609, 9.8, 10.323], [4.65, 4.386, 10.387], [6.091, 7.113, 10.434], [3.082, 1.795, 10.387], [1.514, 9.758, 10.38], [1.576, 4.467, 10.434], [0.04, 1.76, 10.397], [3.054, 7.125, 10.532], [4.852, 10.5, 12.564], [5.117, 3.629, 12.647], [5.269, 7.039, 12.766], [2.577, 1.85, 12.76], [1.684, 9.332, 12.741], [1.89, 5.073, 12.816], [6.37, 1.61, 12.632], [2.9, 7.23, 12.861], [5.808, 9.0, 14.156], [5.963, 5.217, 14.21], [3.368, 3.637, 14.296], [3.212, 10.595, 14.256], [1.266, 7.138, 15.214], [1.087, 3.499, 15.406], [0.982, 0.072, 15.393], [4.159, 5.338, 15.951], [4.106, 8.895, 15.952], [4.201, 1.775, 15.76], [2.819, 7.107, 17.075], [2.771, 10.715, 17.055], [2.815, 3.494, 17.079], [0.414, 5.362, 17.036], [0.384, 8.855, 17.017], [0.348, 1.791, 17.03], [5.176, 7.124, 18.167], [5.157, 10.64, 18.116], [5.179, 3.585, 18.101], [2.119, 5.35, 18.753], [2.1, 8.89, 18.742], [2.125, 1.762, 18.786], [3.487, 7.13, 19.933], [3.491, 10.624, 19.896], [3.495, 3.582, 19.843], [5.895, 5.375, 19.866], [5.895, 8.886, 19.884], [5.905, 1.755, 19.851], [1.1, 7.11, 21.036], [1.091, 10.67, 21.035], [1.09, 3.566, 20.913], [4.181, 5.312, 21.591], [4.161, 8.89, 21.611], [4.184, 1.801, 21.558]]}}], "notes_on_the_results": {"notes": ["the search could add or remove atoms at the chemical potentials given, as if from a reservoir, and the interface energy includes what that gained; had the two crystals been their only source, with pure elements left over, the same cells would give 1.54 J/m², or less if those elements reacted in turn"]}, "run_times": ["structure search with the learned potential PET-MAD, 2 runs (107 to 197 atoms): 478 to 671 s each on 16 vCPUs (Intel Xeon).", "r²SCAN relaxation in our DFT code, 2 runs (107 to 197 atoms): 149 to 722 s each on 16 vCPUs (AMD EPYC).", "r²SCAN single point in our DFT code (107 atoms): 280 s on 16 vCPUs (AMD EPYC).", "r²SCAN single point in our DFT code (197 atoms): 357 s on 16 vCPUs (AMD EPYC)."]}